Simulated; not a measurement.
{"series": "Capture at the levels of Mn_Ga–Zn_Ga in wurtzite GaN", "what_changes": "the charge", "about": "These values are gathered from the members' own records, and the series may have further members that aren't given here. A pair of members is compared in the methods that have both. The methods disagree on it if two put it in opposite orders, each by more than any stated margin, and it's otherwise too close to tell if one is within that margin. Signs are counted likewise. A percentage is null where the mean size is within the margin. Agreement between methods doesn't show that they're right.", "quantities": [{"quantity": "the level above the valence band, in eV", "methods_and_checks": ["DFT, in supercells of 120 to 224 sites, with the screened hybrid HSE06, r²SCAN with 1/ε∞ of exact exchange (DD-r²SCAN), the middle-range hybrid HISS and plain r²SCAN. Each has its own band edges and its own curves, along the line between the two charges' minima. A small v is a vacancy. HSE06's levels passed their lab check, missing 55 measured ones, mostly in Si, Ge and GaN, by 0.13 eV on average (10% of the gap), while HISS's and r²SCAN's failed it. HSE06's differences within a host missed by 0.14 eV, nearly their own mean size, its only three in oxides were about 0.4 eV too shallow, and no gate oxide or silicon nitride was checked."], "members": [{"member": "(+1/0)", "HSE06": 0.88, "DD-r²SCAN": 1.02, "HISS": 0.86, "r²SCAN": 0.81}, {"member": "(0/-1)", "HSE06": 1.33, "DD-r²SCAN": 1.48, "HISS": 1.32, "r²SCAN": 1.25}, {"member": "(-1/-2)", "note": "Its own record has further notes.", "HSE06": 2.27, "DD-r²SCAN": 2.43, "HISS": 2.37, "r²SCAN": 2.06}], "agreement": {"margin": 0.03, "all methods": {"on_each_member's_sign": {"agree": 3, "disagree": 0}, "on_each_pair's_order": {"agree": 3, "disagree": 0}}, "DD-r²SCAN against HSE06": {"on_each_member's_sign": {"agree": 3, "disagree": 0}, "on_each_pair's_order": {"agree": 3, "disagree": 0}, "mean_difference": 0.15, "mean_absolute_difference_as_percent_of_the_mean_size": 10.0, "mean_absolute_difference_in_changes_between_members_as_percent_of_their_mean_size": 1.4}, "HISS against HSE06": {"on_each_member's_sign": {"agree": 3, "disagree": 0}, "on_each_pair's_order": {"agree": 3, "disagree": 0}, "mean_difference": 0.0233, "mean_absolute_difference_as_percent_of_the_mean_size": 2.9, "mean_absolute_difference_in_changes_between_members_as_percent_of_their_mean_size": 8.6}, "r²SCAN against HSE06": {"on_each_member's_sign": {"agree": 3, "disagree": 0}, "on_each_pair's_order": {"agree": 3, "disagree": 0}, "mean_difference": -0.12, "mean_absolute_difference_as_percent_of_the_mean_size": 8.0, "mean_absolute_difference_in_changes_between_members_as_percent_of_their_mean_size": 10.1}}}, {"quantity": "the mean of the two charges' relaxation energies, in eV", "methods_and_checks": ["DFT, in supercells of 120 to 224 sites, with the screened hybrid HSE06, r²SCAN with 1/ε∞ of exact exchange (DD-r²SCAN), the middle-range hybrid HISS and plain r²SCAN. Each has its own band edges and its own curves, along the line between the two charges' minima. A small v is a vacancy. These missed their lab check: 20 in HSE06, mostly in GaN, were too large by 0.17 eV on average (53% of their mean), as an offset and not a factor, though changes within a host were good to 28%."], "members": [{"member": "(+1/0)", "HSE06": 0.69, "DD-r²SCAN": 0.69, "r²SCAN": 0.61}, {"member": "(0/-1)", "HSE06": 0.65, "DD-r²SCAN": 0.63, "HISS": 0.67, "r²SCAN": 0.58}, {"member": "(-1/-2)", "note": "Its own record has further notes.", "HSE06": 0.68, "DD-r²SCAN": 0.67, "HISS": 0.75}]}, {"quantity": "the classical barrier to capturing an electron, in eV, where the level is in the gap and the curves give one under 2.5", "methods_and_checks": ["DFT, in supercells of 120 to 224 sites, with the screened hybrid HSE06, r²SCAN with 1/ε∞ of exact exchange (DD-r²SCAN), the middle-range hybrid HISS and plain r²SCAN. Each has its own band edges and its own curves, along the line between the two charges' minima. A small v is a vacancy. These missed their lab check: half of 16 in HSE06 were 0.12 to 2.3 eV where the measured activation energy is under 0.09, so a high one doesn't show that the real capture is slow."], "members": [{"member": "(+1/0)", "note": "HSE06's, DD-r²SCAN's, HISS's and r²SCAN's rest on an extended curve."}, {"member": "(0/-1)", "note": "HSE06's, DD-r²SCAN's and HISS's rest on an extended curve."}, {"member": "(-1/-2)", "note": "Its own record has further notes.", "HSE06": 0.01, "DD-r²SCAN": 0.09, "r²SCAN": 0.04}]}, {"quantity": "the classical barrier to capturing a hole, in eV, where the level is in the gap and the curves give one under 2.5", "methods_and_checks": ["DFT, in supercells of 120 to 224 sites, with the screened hybrid HSE06, r²SCAN with 1/ε∞ of exact exchange (DD-r²SCAN), the middle-range hybrid HISS and plain r²SCAN. Each has its own band edges and its own curves, along the line between the two charges' minima. A small v is a vacancy. These missed their lab check: half of 16 in HSE06 were 0.12 to 2.3 eV where the measured activation energy is under 0.09, so a high one doesn't show that the real capture is slow."], "members": [{"member": "(+1/0)", "HSE06": 0.03, "DD-r²SCAN": 0.09, "HISS": 0.03, "r²SCAN": 0.03}, {"member": "(0/-1)", "note": "HSE06's, DD-r²SCAN's, HISS's and r²SCAN's rest on an extended curve."}, {"member": "(-1/-2)", "note": "Its own record has further notes. HSE06's, HISS's and r²SCAN's rest on an extended curve."}]}]}